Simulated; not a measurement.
{"formula": "GdPdBi", "space_group": "F-43m", "property": "the elastic constants, and the bulk, shear and Young's moduli", "method": {"name": "small strains, starting from the crystal as relaxed in PBE", "program": "our DFT code", "run_in": "PBE", "as_run": ["Our DFT code strained the relaxed crystal, in PBE."], "in_general": "The cell is strained slightly along each independent direction, its atoms are relaxed, and the elastic constants are read from the stresses, in the ground state's own method and magnetic order. The moduli are Hill's means for a dense polycrystal at 0 K. They say how a perfect crystal gives at first, and nothing of when it yields or breaks. Our DFT code, VASP or ABINIT gives the forces and stresses, and our own scripts fit the constants to them. Outside our DFT code they also relax the atoms, and they correct VASP's stress for its cutoff."}, "notes": ["Our DFT code strained the relaxed crystal, in PBE."], "values": {"bulk_modulus_in_GPa": 75, "shear_modulus_in_GPa": 35, "Young's_modulus_in_GPa": 90}, "structure": {"cell": {"a": 6.779}, "sites": [["Gd", "4a", 0, 0, 0], ["Pd", "4c", 0.25, 0.25, 0.25], ["Bi", "4b", 0.5, 0.5, 0.5]], "relaxed_in": "PBE", "starting_structure": "a calculated one from the Materials Project"}, "notes_on_the_results": {"notes": ["Elastic constants in GPa (atoms relaxed under strains of about 2%, averaged over magnetic domains): C₁₁ = 121, C₁₂ = 51.7, C₄₄ = 35.1.", "A polycrystal, by Hill's mean: bulk modulus 74.6 GPa, shear modulus 34.9 GPa, Young's modulus 90.5 GPa, Poisson's ratio 0.30."]}, "run_times": {"this_calculation": ["Our DFT code, PBE relaxation in a fixed cell for the elastic constants, 5 runs (6 atoms, 14×14×14 k-mesh, spin-polarised): from 31 s (1 step) to 5.9 min (3 steps) on 16 vCPUs (AMD EPYC), summing to 18 min."]}}